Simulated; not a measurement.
{"formula": "Ca2GeTe3", "space_group": "Immm", "property": "spin–orbit splittings at the band edges", "method": {"name": "r²SCAN with spin–orbit coupling", "program": "dft", "known_error": "In our tests on 11 semiconductors with no atom heavier than tellurium, r²SCAN's split-off energies were typically 5% under the measured ones (in Carrier and Wei, arXiv:cond-mat/0403409), while its gaps are usually too narrow, and its spin splittings have had only one test against measurement (Sakano et al., arXiv:1205.3005)."}, "notes": ["The bands, and so the gap, were made self-consistent with spin–orbit coupling, with no atom moved.", "The crystal has an inversion, which with time reversal keeps every level twofold, so no band's spins are split.", "Coordinates of k are in the reciprocal axes of the conventional cell.", "The remaining notes are on the crystal's structure and ground state.", "The gap in r²SCAN+rVV10 is typically 20 to 30% too narrow, by our tests."], "values": {"r²SCAN_gap_without_the_coupling_eV": 1.3, "r²SCAN_gap_with_the_coupling_eV": 1.27, "valence_top_at": "near k = (0.2, 0, 0)", "conduction_bottom_at": "zone-boundary point k = (0.5, 0.5, 0)", "valence_spin_splitting_meV": 0, "valence_spin_splitting_coefficient_α_eV_Å": 0, "conduction_spin_splitting_meV": 0, "conduction_spin_splitting_coefficient_α_eV_Å": 0}, "structure": {"cell": {"a": 4.404, "b": 6.221, "c": 13.285}, "sites": [["Ca", "4i", 0, 0, 0.3322], ["Ge", "2a", 0, 0, 0], ["Te", "2d", 0.5, 0, 0.5], ["Te", "4j", 0.5, 0, 0.1579]], "relaxed_in": "r²SCAN+rVV10", "starting_structure": "a calculated one from the Alexandria database"}, "ground_state": {"method": "r²SCAN+rVV10", "program": "dft", "energy_above_hull_meV_per_atom": 71, "magnetic_order": "none"}, "notes_on_the_results": {"notes": ["Without the coupling, neither edge is a threefold level that lies clear of the other bands, so no split-off energy is given."]}, "run_times": {"this_property": ["r²SCAN single point, 2 runs (6 atoms): 5 s (48 k-points) and 12 s (192 k-points) on 4 vCPUs (AMD EPYC).", "r²SCAN single point with band energies, 2 runs (6 atoms, 48 k-points): 7 s (bands at 42 k-points) and 10 s (bands at 78 k-points) on 4 vCPUs (AMD EPYC).", "r²SCAN+SOC single point with band energies (6 atoms, 48 k-points, with a search for the band edges over many further k-points): 24 s on 16 vCPUs (AMD EPYC).", "Together these used 8.7 vCPU-minutes."]}}